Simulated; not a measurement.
{"formula": "AgVO3", "space_group": "Cm", "property": "point defect", "of": {"defect": "interstitial H"}, "method": {"name": "r²SCAN supercell at one k-point, searched from several starting structures in PBEsol, corrected for its size, and set against HSE06's band edges", "program": "VASP 6.6.1, with our DFT code for the band edges and the permittivity, and pydefect 0.10.1 for the correction", "known_error": "This sort of defect wasn't checked systematically, but donors' levels deeper than 0.1 eV were 0.4 eV from measured ones on average, and anion vacancies' 0.6 eV; formation energies were 0.5 eV off for Schottky and Frenkel pairs, nearly all in halides, and a like calculation of neutral oxygen vacancies was 0.8 eV off."}, "notes": ["Charges from +1 to −1 were calculated, in a supercell of 80 atoms whose images lie 10.5 Å apart. There, at one mean-value k-point, away from Γ, VASP relaxed twelve defect structures with PBEsol, and then, with r²SCAN, the best at each charge that the defect held. A relaxation stops, often at its first step in the second functional, once it is predicted to gain under 4 meV more in the first or 8 meV in the second, and that gain is counted. One that runs out of steps may have up to 50 meV left. The size correction (after Kumagai and Oba) uses a static permittivity of 11 to 22 by axis.", "Only its likeliest places were calculated, so a lower one may have been missed. Only the nearest neighbours are listed, so longer bonds may be left out. In such a compound of V, HSE06's gap may be too wide as well as too narrow, and the levels' depths err with it. The edges' error also passes into the formation energies of charged states, and of those with a shallow or localised carrier.", "The remaining notes are on the crystal's structure and ground state.", "r²SCAN puts Cu's and Ag's filled d levels too high, so such a compound's gap is typically 0.8 to 1.5 eV too narrow, and can close."], "values": {"host_band_gap_eV": 2.85, "stable_charges": [1, 0], "transition_levels": [{"charges": "+1/0", "above_valence_band_eV": 1.64, "below_conduction_band_eV": 1.21}], "formation_energy_with_fermi_level_at_valence_band_top_eV": {"+1": -0.95, "0": 0.69, "-1": 4.43}, "formation_energy_with_fermi_level_in_mid_gap_eV": 0.47, "growth_for_these_energies": {"chemical_potentials_from_elements_at_0_K_eV": {"H": -1.04}, "in_equilibrium_with": ["elemental Ag", "solid AgV₃O₈ from the Materials Project", "solid H₂O from the Materials Project"]}, "unpaired_electrons": {"+1": 0, "0": 1}, "capture_of_a_carrier": {"charge_before": 0, "captures": "hole", "zero_phonon_line_eV": 1.64, "relaxation_energy_eV": 0.56, "mean_phonon_energy_meV": 73, "huang_rhys_factor": 7.7, "classical_barrier_to_nonradiative_capture_eV": 0.52, "emission_peak_if_radiative_eV": 1.08, "emission_width_at_300_K_eV": 0.51}}, "structure": {"cell": {"a": 18.106, "b": 3.553, "c": 8.012, "beta": 104.64}, "sites": [["Ag", "2a", 0, 0, 0], ["Ag", "2a", 0.0988, 0, 0.7311], ["Ag", "2a", 0.2973, 0, 0.9079], ["Ag", "2a", 0.5508, 0, 0.3697], ["V", "2a", 0.2294, 0, 0.4303], ["V", "2a", 0.4205, 0, 0.6383], ["V", "2a", 0.6772, 0, 0.0944], ["V", "2a", 0.8719, 0, 0.3021], ["O", "2a", 0.1428, 0, 0.4645], ["O", "2a", 0.2005, 0, 0.1529], ["O", "2a", 0.2894, 0, 0.6247], ["O", "2a", 0.3601, 0, 0.3651], ["O", "2a", 0.4279, 0, 0.8517], ["O", "2a", 0.5129, 0, 0.6302], ["O", "2a", 0.5852, 0, 0.104], ["O", "2a", 0.6712, 0, 0.8814], ["O", "2a", 0.7389, 0, 0.3607], ["O", "2a", 0.8126, 0, 0.1024], ["O", "2a", 0.8989, 0, 0.575], ["O", "2a", 0.9587, 0, 0.27]], "relaxed_in": "r²SCAN", "starting_structure": "a calculated one from the Materials Project"}, "ground_state": {"method": "r²SCAN", "program": "our DFT code", "energy_above_hull_meV_per_atom": 0, "magnetic_order": "none"}, "notes_on_the_results": {"notes": ["Aligned by the mean electrostatic potential, HSE06's valence-band top lies 0.70 eV below r²SCAN's, and its conduction-band bottom 0.45 eV above r²SCAN's, whose gap is 1.70 eV with the supercell's settings. Unless it is said below, a deep level stays put while those edges move, so its depth changes by that edge's shift.", "At a charge of +1, it has 1 O at 0.99 Å. At a charge of 0, with one unpaired electron and 81% of the atoms' spin on one V, it has 1 O at 0.99 Å.", "By these energies the crystal can't form from O₂ at 1000 K and 1 bar (−1.10 eV for O), so the growth that needs the least of that gas is taken, whether or not it is the best. From H₂ gas at 1000 K and 1 bar, whatever else that would form, H⁺ costs −1.28 eV with the Fermi level at the valence-band top.", "At a charge of 0 the defect can capture a hole from the valence-band top, which frees 1.64 eV. The atoms then move, by 2.1 amu^½ Å in mass-weighted distance, and give 0.56 eV to phonons, so the emission peaks at 1.08 eV. Of that relaxation, 0.17 eV is the correction for the cell's size, mostly for the ions' polarisation beyond it. The motion and its forces are only those within the cell. By the forces that set off that motion, the phonons' mean energy is 73 meV, and so the Huang–Rhys factor is 7.7. That makes the band 0.48 eV wide at half its height in the cold, and 0.51 eV at 300 K. The two states' parabolas cross 0.52 eV up, which is the classical barrier to capture without light. Any error in HSE06's gap passes into these energies. Stiff modes rule the phonons' mean energy, so the Huang–Rhys factor is a lower bound. The hole is taken from its band's edge, though by this method it first traps itself in this crystal, by perhaps 0.25 eV, which would lower the zero-phonon line by as much. In our tests in GaN, this method's emission peaks were 0.15 to 0.9 eV too low.", "Steam and hydrogen's other gaseous compounds are counted only as solids at 0 K, so in a crystal that hydrogen reduces easily the true formation energy is higher. With the Fermi level less than 0.95 eV above the valence-band top its energy is below zero, so it would form until it had pushed the Fermi level back."]}, "run_times": {"this_property": ["Our DFT code, r²SCAN single point (20 atoms, 60 k-points): 25 s on 4 vCPUs (AMD EPYC).", "Our DFT code, HSE06 single point with band energies (20 atoms, 60 k-points, bands at 4 k-points): 3.6 min on 16 vCPUs (AMD EPYC).", "Our DFT code, r²SCAN single point with band energies (20 atoms, 96 k-points, bands at 4 k-points): 27 s on 4 vCPUs (AMD EPYC).", "Our DFT code, r²SCAN DFPT Γ-point phonons, permittivity and Born charges with their ground state (20 atoms, 80 k-points, further k-points of its own for the field's response): 7 s on one H100 GPU.", "pydefect, finite-size charge corrections, 14 runs: 2 to 3 s each on 4 vCPUs, summing to 30 s.", "Its runs, timed or not, include those on the perfect crystal, and any on an element, but not those behind its hull of competing phases."]}}